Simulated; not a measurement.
{"formula": "VO", "space_group": "Pmmn", "property": "refractive index and optical absorption", "method": {"name": "r²SCAN+U by independent particles, moved to HSE06's gap, without excitons, local fields, phonons or spin–orbit coupling", "program": "dft", "known_error": "We have no test on magnets, and in our tests on 54 other crystals with direct gaps over 1.2 eV, it missed the refractive index measured below the gap by 3% on average."}, "notes": ["In a magnet one shift for all transitions is crude, and those within an ion's own shell, which colour many such crystals, are missing.", "The onsets share the error of HSE06's gap. In our tests on seven magnetic oxides of Ti or V, HSE06's gap was 0.9 to 2.2 eV wider than the measured one.", "The remaining notes are on the crystal's structure and ground state.", "A non-collinear magnetic order, of which none was calculated, may be lower.", "In our tests on oxides, the gap in r²SCAN with a U missed measured ones by 0.5 eV on average, and was about as often too wide as too narrow.", "r²SCAN+U can choose the wrong magnetic order, or give one to a crystal that really has none."], "caution": "Some of these results are doubtful; see the notes after them.", "structure": {"origin_choice": 2, "cell": {"a": 3.149, "b": 4.299, "c": 2.958}, "sites": [["V", "2a", 0.25, 0.25, 0.2146], ["O", "2b", 0.25, 0.75, 0.2818]], "relaxed_in": "r²SCAN+U (U = 1 eV on V)", "starting_structure": "a calculated one from the Materials Project"}, "values": {"refractive_index_at_long_wavelengths": 2.29, "electronic_permittivity": 5.25, "refractive_index_at_589_nm": 2.38, "refractive_index_at_589_nm_by_polarisation": {"along a": 2.31, "along b": 2.39, "along c": 2.43}, "birefringence_at_long_wavelengths": 0.098, "birefringence_at_589_nm": 0.116, "abbe_number": 20, "onset_of_direct_absorption_at_1_per_μm_eV": 3.78, "onset_above_band_gap_eV": 0.63, "onset_of_direct_absorption_at_10_per_μm_eV": 4.31, "direct_absorption_at_589_nm_per_μm": 0, "efficiency_of_an_ideal_solar_cell_0.5_μm_thick_by_direct_absorption_percent": 0.3}, "ground_state": {"method": "r²SCAN+U", "program": "dft", "energy_above_hull_meV_per_atom": 0, "magnetic_order": "antiferromagnetic"}, "notes_on_the_results": {"notes": ["Every transition is moved up by 0.94 eV, which makes the least direct gap 3.63 eV, as in HSE06. The band gap in HSE06 is 3.16 eV, and without phonons nothing is absorbed between the two.", "The transition across r²SCAN+U's least direct gap is forbidden or nearly so: its Kane energy 2|p|²/m is under 0.01 eV. No transition at that point up to 3.0 eV higher has a mean Kane energy of 1 eV.", "Some polarisation reaches 1 per μm at 3.76 eV, and at 3.94 eV all of them do, a spread of 0.18 eV. By axis, it is first reached at 3.76 eV along a, 3.79 eV along b and 3.94 eV along c.", "Up to 11 eV, the mean ε₂, smoothed, has peaks of 9.9 at 5.6 eV and 7.9 at 9.8 eV.", "Sunlight (AM1.5G) offers 1.2 mA/cm² above the band gap of 3.16 eV, of which a film 500 nm thick on a mirror, with no reflection at its front, absorbs 0.1. With only the radiative loss of a perfect absorber with that gap, a film's efficiency would be 0.3%. That counts only direct absorption. With so indirect a gap a real film also absorbs with a phonon's help, as silicon does, and could be far more efficient.", "The remaining notes are on the crystal's structure and ground state.", "The crystal's relaxation began in space group C2/m with 4 atoms in the primitive cell, and ended within 0.03 Å of the higher symmetry of space group Pmmn.", "The lowest calculated mixture of competing phases rests on the fitted energy of V, with which that metal's compounds are usually off by 0.1 eV for each of its atoms, and seldom by over 0.3. Alloys and other metal-rich compounds of V are left out in r²SCAN+U, and one of them might lower the mixture."]}, "run_times": {"this_property": ["HSE06 single point with band energies (8 atoms, 108 k-points, bands at 7 k-points, spin-polarised): 2.0 min on 16 vCPUs (AMD EPYC).", "r²SCAN+U single point with independent-particle optics, 2 runs (8 atoms, 480 k-points, spin-polarised): 30 s (1 k-point for the optics, 33 empty bands) and 5.7 min (41 empty bands) on 4 vCPUs (AMD EPYC).", "Together these used 58 vCPU-minutes."]}}